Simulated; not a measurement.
{"formula": "Mg2Rh3In2", "space_group": "R-3m", "property": "orbital make-up of the electronic states", "method": {"name": "r²SCAN, with Löwdin's projections of the states", "program": "our DFT code", "known_error": "In our tests on 61 crystals, our DFT code and VASP agreed within 0.05 eV on a centre and 1 point on a share nine times in ten, but another choice of orbitals often changes a share by 10 to 60% of itself, and typically moves a centre by 0.1 eV, or by 0.3 for an early metal's d and 0.7 for a metal's p."}, "notes": ["Our DFT code projects the states on free atoms' orbitals, made orthogonal by Löwdin's method, and our own script averages over energy, so counts and shares are approximate.", "A shell's centre is the mean energy of the middle 80% of its filled states, over all its element's atoms, and its marks are the means around their 10% and 90% points. Its count includes its share of the bonds, so a formally empty shell has one too.", "Energies are from the Fermi level, and states are counted down to −12 eV, or −17 for In 5s and In 5p. A shell may have gaps between its marks, so its centre is a mean and needn't be a level. Weight in a distant band can pull a mark far out, and the centre too.", "Densities of states are of both spins, and are converged to about 5%, except beside narrow peaks and in dips. Those at the Fermi level are averaged over about 0.1 eV, so beside a steep edge they take in its tail.", "The rest of the states lies in shells that aren't named, such as most elements' outer s, or in no orbital, as between the atoms. Most metals' empty p shells aren't projected on, so their neighbours' counts and shares take in part of that weight.", "These states are calculated without spin–orbit coupling, which would split In 5p."], "values": {"filled_shells": {"Rh 4d": {"electrons_per_atom": 8.7, "centre_eV": -2.08, "lower_mark_eV": -3.7, "upper_mark_eV": -0.9}, "In 5s": {"electrons_per_atom": 1.2, "centre_eV": -6.13, "lower_mark_eV": -8.0, "upper_mark_eV": -2.5}, "In 5p": {"electrons_per_atom": 2.2, "centre_eV": -3.2, "lower_mark_eV": -5.9, "upper_mark_eV": -0.8}}, "states_at_the_fermi_level_per_eV_per_atom": 0.39, "mean_states_per_eV_per_atom_in_ranges_from_the_fermi_level": {"−1.5 to 0 eV": 0.97, "−0.3 to 0 eV": 0.31, "0 to 0.3 eV": 0.42, "0 to 1.5 eV": 0.35}, "shares_at_the_fermi_level_percent": {"Rh 4d": 46, "In 5p": 24, "In 5s": 4, "the rest": 25}, "states_at_the_fermi_level_per_eV_per_atom_of_its_element": {"Rh 4d": 0.42, "In 5s": 0.059, "In 5p": 0.33}}, "structure": {"cell": {"a": 4.52, "c": 20.892}, "sites": [["Mg", "6c", 0, 0, 0.1288], ["Rh", "3a", 0, 0, 0], ["Rh", "6c", 0, 0, 0.2561], ["In", "6c", 0, 0, 0.3866]], "relaxed_in": "r²SCAN", "starting_structure": "a calculated one from the Alexandria database"}, "ground_state": {"method": "r²SCAN", "program": "our DFT code", "energy_above_hull_meV_per_atom": 107, "magnetic_order": "none"}, "notes_on_the_results": {"notes": ["Within 1.5 eV of the Fermi level the density of states, per eV and atom and averaged over about 0.1 eV, is highest (1.82) at the lower end of that range. Within 1.5 eV of the Fermi level it is lowest (0.20) at +1.30 eV."]}, "run_times": {"this_property": ["Our DFT code, r²SCAN single point with density of states (7 atoms, 9×9×9 k-mesh, 17×17×17 k-mesh for the density of states): 14 s on 16 vCPUs (AMD EPYC)."]}}